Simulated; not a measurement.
{"property": "capture of carriers at a defect's level", "host": "β-Ga₂O₃", "formula": "Ga2O3", "space_group": "C2/m", "defect": "C on a site of O next to an interstitial Li", "symbol": "C_O–Li_i", "level": "(+2/+1)", "lies_on": "site 3 of O's 3 kinds (3 Ga at a mean 1.87 Å in the crystal)", "series": ["Capture at the levels of C_O–Li_i in β-Ga₂O₃", "Capture at the (+2/+1) level of C_O in β-Ga₂O₃, alone and with a neighbouring defect", "Capture at the (+2/+1) level of Li_i in β-Ga₂O₃, alone and with a neighbouring defect"], "method": "Every value is calculated by DFT, and not measured, in our plane-wave PAW DFT code. Each is under its method's name: the screened hybrid HSE06; DD-r²SCAN, which is r²SCAN with a share of 1/ε∞ = 0.265 of unscreened exact exchange; the middle-range hybrid HISS; or plain r²SCAN, whose gap is too narrow. The cell has 170 sites, on r²SCAN's lattice, with one mean-value k-point and smooth cutoffs centred on 510 eV (HSE06 and HISS) and 540 eV (DD-r²SCAN and r²SCAN). Each charge's start came from a search of many sites, shapes and spins in r²SCAN and HSE06, on an earlier build. HSE06 relaxed those starts. To find two states that a downhill path joins, one charge's structure is then given the other charge and relaxed. Each method relaxed both states at those spins, and followed each along the line through the minima, with closed shells kept unpolarised. Lower electronic states were searched for at both minima's structures, and not at the other points. The points take a looser SCF tolerance than the default, which moved a test's energy by under 0.2 meV. Where the carrier leaves its orbital on the defect, the difference of the two curves is extended as a straight line. Levels have Kumagai and Oba's correction (Phys. Rev. B 89, 195205), and count from that method's own band edges. The ions beyond the cell are added, as a second vibration that a point charge displaces, to the relaxation energies, Huang–Rhys factors, light, barriers and cross-sections. Cross-sections follow Alkauskas, Yan and Van de Walle (Phys. Rev. B 90, 075202), on each method's anharmonic curves. All take HSE06's electron–phonon coupling with the bands within 26 meV of the edge, uncorrected for the cell's charge, and a point charge's Sommerfeld factor at HSE06's harmonic mean mass. That analysis is by our own code. There is no spin–orbit coupling, dispersion term, vibrational entropy or narrowing of the gap by vibrations.", "lab_check": {"result": "This kind missed most of the marks that were set before it was compared with measurements. Only its levels passed. The figures are HSE06's, mostly for Si, Ge and GaN, and no gate oxide or silicon nitride was checked.", "levels": "Passed in HSE06 and DD-r²SCAN, and missed in the other two. 55 of 57 were found, and missed by 0.13 eV on average (10% of the gap), and by up to 0.67. DD-r²SCAN's missed by 0.13, HISS's by 0.18 and r²SCAN's by 0.28. Differences within a host missed by 0.14 eV, which is 90% of their mean size, though those over 0.2 eV had the right sign in 93% of pairs. The only three in oxides (Ga₂O₃ and ZnO) were all about 0.4 eV too shallow (34 to 71% of their depth). HSE06's gaps of GaN and AlN are 8% too narrow, and the other hybrids' 5 to 16% too wide. Oxides' gaps may be further off.", "relaxation_energies": "Missed. 20 were too large by 0.17 eV on average (53% of the measured mean), as an offset and not a factor, and the other hybrids' were larger still. In GaN about 0.07 eV of that comes from how the measured ones are defined. Changes within a host were good to 28%, and those over 0.1 eV had the right sign in 96% of pairs. Ten phonon energies were 37% too low, largely as they leave out the ions beyond the cell.", "light": "Missed. All 16 energies were too low, by 0.45 eV on average (17%; DD-r²SCAN's missed by 12% and HISS's by 11%) and by up to 1.3 in ZnO, though changes over 0.2 eV within a host all had the right sign. Ten widths in GaN were within 11% on average, but their order was unreliable.", "cross_sections": "Missed badly. 30 of 44 got a value. The 16 that release under three times their relaxation energy were off by a median factor of 10, and by up to 10⁵. The other 14 were off by a median factor of about 6,000, and by up to 10¹⁰ or more, nearly all too low, as were all 7 at attractive centres.", "barriers": "Missed. The cross-sections' own had a value for only 11, which missed by 0.02 eV on average, or as much as their size. Of the 16 classical barriers on the curves, 8 were under 0.1 eV, and the rest were 0.12 to 2.3 eV. So a high barrier or a small cross-section here doesn't show that the real capture is slow."}, "known_error": "A random sample, of 69 levels of 25 defects, was repeated in HSE06 in a cell about twice as large, at one k-point. In gaps over 2 eV the levels moved by 0.3% of the gap on average, the relaxation energies by 1.5% of their mean and the barriers by 5% of theirs. In narrower gaps those were 1.3%, 7% and 27%, the last mostly in a few cases. Cross-sections typically moved under twofold, but at worst by over 10⁵ (in Ge). By the later, fuller set of those repeats, about one in nine distances between the minima, and one in seven Huang–Rhys factors, moved by 10% or more. Searching 26 crossings in all coordinates changed their barriers by about 20% of their mean, and lowered 5 by over 0.1 eV. In a small cell, VASP's HSE06 repeated 172 sums of the two relaxation energies to 0.3% of their mean in the wider gaps, and to 0.5% in the narrower. In one more it ended in another electronic state, and was 55% higher. A barrier that rests on an extended curve is rough. Searching 61 defects again, with three times the random moves, found a lower state at 7 of their 183 stable charges (4%).", "definitions": "Q is the mass-weighted distance along the straight line from the higher charge's minimum (x = 0) to the lower's (x = 1). A charge's relaxation energy is its energy at the other's structure above its own minimum. Its phonon energy is from the cell's curvature along Q about that minimum, and its Huang–Rhys factor counts the phonons in its relaxation. A barrier on the curves is the least classical energy at which the two states meet, with the carrier at its band's edge. Tunnelling or a crossing off the line can make a real activation energy far lower, and a repulsive centre's field adds to it. Marcus's is (released − λ)²/4λ, for the mean relaxation energy λ, where the two are within twofold. A capture is inverted if it releases more than the final charge's relaxation energy. Light's energies are vertical ones, between the level and that band's edge. They're given where they lie in the gap and both charges keep the carrier on the defect, and don't show that it glows. A width is at half height, for a Gaussian. It takes one vibration along the line for all those in the cell, and so is narrower than they would give wherever soft and stiff ones both take part. A cross-section is for direct capture by many phonons alone, into one final structure, and is the coefficient over √(3kT/m), with the density-of-states mass. It leaves out capture through excited or hydrogen-like states, other vibrations, Auger capture and light, so a real one can be far larger. The carrier is taken to be in its band, though many oxides trap holes by themselves. A host's atom between the sites, with an empty site beside it, has sometimes just swung aside by about 1 Å, with its bonds whole. A small v is a vacancy.", "notes_with_values_in_HSE06_unless_they_name_another_method": ["In this host HSE06 traps a hole with no defect, about 0.24 eV from its band's edge. So a defect binds one only by as much as its level is deeper than that.", "Some of these results are doubtful; see the notes after them."], "band_gap_eV": {"HSE06": 4.21, "DD-r²SCAN": 5.54, "HISS": 5.39, "r²SCAN": 3.02}, "level_above_valence_band_eV": {"HSE06": 1.67, "DD-r²SCAN": 2.44, "HISS": 2.31, "r²SCAN": 0.87}, "distance_between_the_minima_u½Å": {"HSE06": 2.34, "DD-r²SCAN": 2.44, "HISS": 2.52, "r²SCAN": 2.23}, "longest_move_of_an_atom_Å": {"HSE06": 0.18, "DD-r²SCAN": 0.2, "HISS": 0.2, "r²SCAN": 0.19}, "part_of_each_relaxation_energy_from_ions_beyond_the_cell_eV": 0.3, "states": [{"charge": 2, "net_spin_μB": 1, "structure_in_HSE06": "One Li lies between the sites, with 3 O at 1.73 to 1.86 Å and 4 Ga at 2.40 to 2.54 Å. One C lies 0.77 Å from a 3-fold site of O, with 1 O at 1.43 Å and 3 Ga at 1.97 to 2.26 Å. Those two atoms are 3.07 Å apart.", "relaxation_energy_eV": {"HSE06": 1.22, "DD-r²SCAN": 1.36, "HISS": 1.41, "r²SCAN": 1.07}, "phonon_energy_meV": {"HSE06": 38, "DD-r²SCAN": 39, "HISS": 38, "r²SCAN": 38}, "Huang_Rhys_factor": {"HSE06": 28.0, "DD-r²SCAN": 31.0, "HISS": 33.0, "r²SCAN": 24.0}}, {"charge": 1, "net_spin_μB": 0, "structure_in_HSE06": "One Li lies between the sites, with 3 O at 1.73 to 1.86 Å and 4 Ga at 2.41 to 2.54 Å. One C lies 0.65 Å from a 3-fold site of O, with 1 O at 1.56 Å and 3 Ga at 1.94 to 1.98 Å. Those two atoms are 3.06 Å apart.", "relaxation_energy_eV": {"HSE06": 1.43, "DD-r²SCAN": 1.57, "HISS": 1.64, "r²SCAN": 1.32}, "phonon_energy_meV": {"HSE06": 44, "DD-r²SCAN": 45, "HISS": 45, "r²SCAN": 43}, "Huang_Rhys_factor": {"HSE06": 30.0, "DD-r²SCAN": 32.0, "HISS": 33.0, "r²SCAN": 27.0}}], "electron_capture": {"reaction": "C_O–Li_i(+2) + e⁻ → C_O–Li_i(+1)", "centre": "attractive", "energy_released_eV": {"HSE06": 2.54, "DD-r²SCAN": 3.1, "HISS": 3.08, "r²SCAN": 2.15}, "barrier_rests_on_an_extended_curve_in": "HSE06", "Marcus's_barrier_eV": {"HSE06": 0.28, "DD-r²SCAN": 0.45, "HISS": 0.39, "r²SCAN": 0.19}, "emitted_light_eV": {"HSE06": 1.11, "DD-r²SCAN": 1.52, "HISS": 1.44, "r²SCAN": 0.83}, "its_width_at_0_K_eV": {"HSE06": 0.63, "DD-r²SCAN": 0.65, "HISS": 0.66, "r²SCAN": 0.61}, "absorbed_light_that_frees_the_carrier_eV": {"HSE06": 3.77, "DD-r²SCAN": 4.46, "HISS": 4.49}, "doubts_on_the_cross_section": "An attractive centre often captures much faster through its hydrogen-like states.", "direct_multiphonon_cross_section_at_300_K_cm²": {"HSE06": 4.3e-17, "DD-r²SCAN": 1e-18, "HISS": 3.2e-18, "r²SCAN": 3.1e-16}, "its_range_among_the_hybrids_in_decades": 1.6, "in_HSE06": {"coupling_eV_per_u½Å": 0.0087, "coupling_taken_at": "C_O–Li_i(+1)", "Sommerfeld_factor_at_300_K": 15.0, "coefficient_at_300_K_cm³_per_s": 9.6e-10, "cross_section_cm²": {"150 K": 2.5e-17, "450 K": 8.3e-17}, "its_activation_energy_near_300_K_eV": 0.04}}, "hole_capture": {"reaction": "C_O–Li_i(+1) + h⁺ → C_O–Li_i(+2)", "centre": "repulsive", "energy_released_eV": {"HSE06": 1.67, "DD-r²SCAN": 2.44, "HISS": 2.31, "r²SCAN": 0.87}, "barrier_rests_on_an_extended_curve_in": "DD-r²SCAN", "barrier_on_the_curves_eV": {"HSE06": 0.05, "r²SCAN": 0.01}, "Marcus's_barrier_eV": {"HSE06": 0.02, "DD-r²SCAN": 0.16, "HISS": 0.1, "r²SCAN": 0.02}, "emitted_light_eV": {"HSE06": 0.44, "DD-r²SCAN": 1.08, "HISS": 0.9}, "its_width_at_0_K_eV": {"DD-r²SCAN": 0.57, "HISS": 0.58}, "absorbed_light_that_frees_the_carrier_eV": {"HSE06": 3.1, "DD-r²SCAN": 4.02, "HISS": 3.95, "r²SCAN": 2.2}, "doubts_on_the_cross_section": "With the coupling at C_O–Li_i(+1) instead, HSE06 gives 2.5e-22 cm². A point charge overstates the repulsion of so heavy or weakly screened a carrier.", "direct_multiphonon_cross_section_at_300_K_cm²": {"HSE06": 2.7e-21, "DD-r²SCAN": 1.4e-23, "HISS": 1.2e-22, "r²SCAN": 6e-21}, "its_range_among_the_hybrids_in_decades": 2.3, "in_HSE06": {"coupling_eV_per_u½Å": 0.0052, "coupling_taken_at": "C_O–Li_i(+2)", "Sommerfeld_factor_at_300_K": 1.4e-05, "coefficient_at_300_K_cm³_per_s": 1.7e-14, "cross_section_cm²": {"150 K": 7.6e-23, "450 K": 1.6e-20}, "its_activation_energy_near_300_K_eV": 0.12}}, "agreement_between_methods": {"the_level_lies": {"in the gap's lower half": "HSE06, DD-r²SCAN, HISS and r²SCAN"}, "the_lower_barrier_on_the_curves_is": {"the hole's": "HSE06, HISS and r²SCAN", "neither, within 0.05 eV or both too high": "DD-r²SCAN"}, "the_electron's_capture_is": {"inverted": "HSE06, DD-r²SCAN, HISS and r²SCAN"}, "the_hole's_capture_is": {"inverted": "HSE06, DD-r²SCAN and HISS", "not inverted": "r²SCAN"}, "range_of_λ_among_the_hybrids_as_percent_of_its_mean": 14}, "atoms_in_HSE06": {"orbital_that_takes_the_carrier": "By Löwdin's projections at x = 0.5 and one k-point, which can make like atoms differ, it has 49% on C1 (mostly p), 9% on Ga3 (mostly p) and 5% on O5 (mostly p), and 2% on the half of the atoms that is furthest from the defect.", "bonds_and_near_distances_that_change_most_Å_from_+2_to_+1": ["Ga3–C1 2.257 → 1.980", "O5–Ga3 2.092 → 2.226", "O6–Ga3 2.104 → 2.234", "O1–C1 1.435 → 1.561", "Ga5–O1 2.321 → 2.234", "O5–Ga6 2.096 → 2.028"], "columns": "atom | place at x = 0, in Å from the defect's middle | move to x = 1, in Å | moments at x = 0 and 1, in μB | Bader charges likewise", "nearest_atoms": ["Li1 | 1.11 0.00 1.05 | -0.02 0.00 -0.03 | 0.01 0.00 | 0.87 0.87", "C1 | -1.11 0.00 -1.05 | -0.14 0.00 0.11 | 0.49 0.00 | -0.40 -0.81", "O1 | -0.91 0.00 -2.47 | 0.00 0.00 0.01 | 0.08 0.00 | -1.24 -1.20", "O2 | 2.78 0.00 0.59 | -0.02 0.01 0.00 | 0.00 0.00 | -1.40 -1.40", "O3 | 0.10 -1.45 1.64 | 0.02 -0.01 0.03 | 0.01 0.00 | -1.38 -1.39", "O4 | 0.10 1.45 1.64 | 0.02 0.01 0.02 | 0.01 0.00 | -1.38 -1.38", "Ga1 | -0.41 -1.61 -0.17 | -0.01 0.05 0.01 | 0.04 0.00 | 1.78 1.74", "Ga2 | -0.42 1.61 -0.16 | -0.01 -0.05 0.01 | 0.04 0.00 | 1.78 1.74", "Ga3 | -3.33 0.00 -0.65 | 0.12 0.00 0.02 | 0.10 0.00 | 1.96 1.87", "Ga4 | -0.27 0.01 3.02 | 0.00 0.00 0.00 | 0.00 0.00 | 2.03 2.03", "O5 | -3.09 1.55 -2.03 | -0.01 0.12 -0.06 | 0.04 0.00 | -1.33 -1.34", "O6 | -3.09 -1.55 -2.05 | -0.02 -0.12 -0.05 | 0.04 0.00 | -1.33 -1.34", "Ga5 | 1.41 -0.01 -2.64 | -0.08 0.01 0.03 | 0.01 0.00 | 2.03 2.03", "Ga6 | -3.22 3.09 -0.61 | 0.00 -0.01 -0.02 | 0.00 0.00 | 2.06 2.06"]}, "curves_in_HSE06": {"columns": "x | Q in u½Å | the cell's energy in eV above its own minimum, of C_O–Li_i(+2) | of C_O–Li_i(+1). Brackets mark a point that the curve leaves out, as one charge's electrons are changing their state there or before it, and a dash one that wasn't obtained.", "points": ["-1.62 | -3.79 | 2.601 | –", "-1.19 | -2.80 | 1.405 | (4.561)", "-0.79 | -1.85 | 0.605 | (3.354)", "-0.39 | -0.91 | 0.144 | 2.118", "0.00 | 0.00 | 0.000 | 1.137", "0.25 | 0.59 | 0.059 | 0.654", "0.50 | 1.17 | 0.234 | 0.298", "0.75 | 1.76 | 0.523 | 0.076", "1.00 | 2.34 | 0.926 | 0.000", "1.34 | 3.14 | 1.655 | 0.154", "1.67 | 3.91 | (2.529) | 0.621", "1.98 | 4.64 | – | 1.427", "2.29 | 5.37 | – | 2.637"]}, "host_crystal": {"primitive_cell_Å": ["0.0000 3.0398 0.0000", "-1.3888 0.0000 5.6410", "6.1283 -1.5199 0.0022"], "supercell_matrix": [[-2, -2, -1], [-4, 1, 0], [1, -1, -2]], "nearest_image_Å": 12.6, "means_over_directions_in_r²SCAN": {"optical_permittivity": 3.78, "static_permittivity": 11.0, "mean_longitudinal_optical_phonon_meV": 80}, "masses_of_one_band_and_valley_in_HSE06": {"electron": {"density_of_states": 0.27, "harmonic_mean": 0.27}, "hole": {"density_of_states": 3.7, "harmonic_mean": 3.6}}}, "notes_on_the_results": {"notes_with_values_in_HSE06_unless_they_name_another_method": ["C_O–Li_i(+2) is never the lowest charge (a negative U), by at least 0.27 eV: +3 and +1 are equal at 1.94 eV from the valence band's edge, though their lowest states and its own aren't all on one kind of site.", "In the search for starts this pair at +2 lay above its separated parts at every Fermi level, so there it isn't bound, and would last only while they can't move."]}, "run_times": ["HSE06 relaxation and search for lower electronic states in our DFT code, 3 runs (171 atoms): 24 to 46 s each on one H100.", "HSE06 in our DFT code: both charges' relaxations, the points of both curves, and the searches for lower electronic states (171 atoms): 232 s on one H100.", "HSE06 relaxation of the perfect supercell, and band edges in the primitive cell, in our DFT code (170 atoms): 19 s on one H200.", "HSE06 electron–phonon couplings with the band edges in our DFT code (171 atoms): 164 s on one H100.", "DD-r²SCAN in our DFT code: both charges' relaxations, the points of both curves, and the searches for lower electronic states (171 atoms): 264 s on one H100.", "DD-r²SCAN relaxation of the perfect supercell, and band edges in the primitive cell, in our DFT code (170 atoms): 17 s on one H200.", "HISS in our DFT code: both charges' relaxations, the points of both curves, and the searches for lower electronic states (171 atoms): 286 s on one H100.", "HISS relaxation of the perfect supercell, and band edges in the primitive cell, in our DFT code (170 atoms): 51 s on one H200.", "r²SCAN in our DFT code: both charges' relaxations, the points of both curves, and the searches for lower electronic states (171 atoms): 998 s on 32 vCPUs (AMD EPYC 9755).", "r²SCAN relaxation of the perfect supercell, and band edges in the primitive cell, in our DFT code (170 atoms): 20 s on 32 vCPUs (AMD EPYC)."]}